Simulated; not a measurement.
{"formula": "Ti4Pd2N", "space_group": "Fd-3m", "property": "relaxed structure and formation energy", "method": {"name": "r²SCAN", "program": "dft", "known_error": "On alloys and other crystals with few anions or none in our tests, it missed measured formation enthalpies by 0.05 eV per atom and volumes by 1.5% on average. Its competing phases and elements may have used any of our builds. Put on one zero, their energies agreed within 0.13 meV per atom in nine of ten, but about one magnetic run in fifty ended in another state."}, "notes": ["A learned potential took the relaxation's first steps, and DFT finished it. No distortion of lower symmetry was looked for, except any that an order of spins or orbitals brings, so the crystal may be unstable against one.", "The hull is built from a list of measured and predicted phases of these elements, in the same method. Most of those were relaxed by a learned potential and then loosely by DFT, which in a few left the potential's cell as it was.", "In our tests the cohesive energies of 22 transition metals missed by 0.4 eV per atom on average, and a compound carries its elements' errors in proportion.", "The states at the Fermi level are averaged over about 0.1 eV.", "A label such as Ti1 counts that element's sites, in the structure's order.", "Our list of phases has no other structure of this formula, so none was compared."], "caution": "Some of these results are doubtful; see the notes after them.", "values": {"formation_energy_eV_per_atom": -0.945, "energy_above_hull_meV_per_atom": 15, "cohesive_energy_eV_per_atom": 5.48, "band_gap_eV": 0.0, "states_at_fermi_level_per_eV_per_atom": 0.89, "unenhanced_sommerfeld_coefficient_mJ_per_K2_per_mol_of_atoms": 2.1, "density_g_per_cm3": 7.02, "volume_Å3_per_atom": 14.13, "magnetic_order": "ferromagnetic", "kind_of_order_is_decided_in_this_method": false, "net_moment_μB_per_formula_unit": 1.18, "dimensions_of_bonding": 3, "is_polar": false, "nearest_neighbours_Å": {"Ti–N": 2.15, "Ti–Pd": 2.56}, "neighbours": {"Ti1": "6 Pd at 2.56 Å and 6 Ti at 3.08 Å [icosahedron]", "Ti2": "2 N at 2.15 Å (146° apart), 4 Pd (2 at 2.67 and 2 at 3.08 Å) and 10 Ti (4 at 2.94, 2 at 3.08 and 4 at 3.14 Å)", "Pd": "9 Ti (3 at 2.56, 3 at 2.67 and 3 at 3.08 Å) and 3 Pd at 2.91 Å", "N": "6 Ti at 2.15 Å [NTi₆ octahedron, angles 86 to 94°]"}, "lowest_mixture_of_other_formulas": [{"formula": "Ti3PdN", "space_group": "Imma", "share_of_atoms": 0.714, "formation_energy_eV_per_atom": -1.123, "structure_is_from": "Alexandria"}, {"formula": "Ti2Pd3", "space_group": "Cmcm", "share_of_atoms": 0.179, "formation_energy_eV_per_atom": -0.616, "structure_is_from": "the Materials Project"}, {"formula": "Ti2Pd", "space_group": "I4/mmm", "share_of_atoms": 0.107, "formation_energy_eV_per_atom": -0.453, "structure_is_from": "the Materials Project"}], "energy_above_that_mixture_meV_per_atom": 15}, "structure": {"origin_choice": 2, "cell": {"a": 11.654}, "sites": [["Ti", "16c", 0, 0, 0], ["Ti", "48f", 0.4467, 0.125, 0.125], ["Pd", "32e", 0.2134, 0.2134, 0.2134], ["N", "16d", 0.5, 0.5, 0.5]], "relaxed_in": "r²SCAN", "before_relaxation": {"source": "a guess, made by putting other elements into another crystal's structure, and relaxing or resizing it with learned potentials", "space_group": "Fd-3m", "origin_choice": 2, "cell": {"a": 11.651}, "sites": [["Ti", "16c", 0, 0, 0], ["Ti", "48f", 0.4462, 0.125, 0.125], ["Pd", "32e", 0.2139, 0.2139, 0.2139], ["N", "16d", 0.5, 0.5, 0.5]]}}, "notes_on_the_results": {"notes": ["The formation energy is relative to ω-Ti (lower in r²SCAN than its usual form), fcc Pd (ferromagnetic in r²SCAN, unlike the real metal; the moments lower that metal by about 10 meV per Pd atom) and N₂ molecules.", "The relaxed crystal is itself among the listed phases, one built by analogy with a form of Zr₄Pd₂N.", "The magnetic order is undecided, since the lowest states are too close to rank with confidence. DFT often gives a metal weak moments that the real one lacks, so this one's may not be real."]}, "run_times": {"relaxation_and_ground_state": ["The learned potential PET-MAD, first guess at the structure, which DFT may not use (28 atoms): 10 s on 4 vCPUs (AMD EPYC).", "r²SCAN single point, 3 runs (28 atoms): from 19 s (5×5×5 k-mesh, light settings) to 38 s (6×6×6 k-mesh) on 4 vCPUs (Intel Xeon), summing to 89 s.", "r²SCAN single point, 28 runs (spin-polarised): from 6 s (28 atoms, 108 k-points, light settings) to 11 min (56 atoms, 108 k-points) on 16 vCPUs, summing to 48 min.", "r²SCAN relaxation, 3 runs: from 21 s (28 atoms, 5×5×5 k-mesh, 5 steps) to 22 min (56 atoms, 108 k-points, spin-polarised, 12 steps) on 16 vCPUs (Intel Xeon), summing to 24 min.", "r²SCAN single point with band energies (28 atoms, 6×6×6 k-mesh, bands at 29 k-points, spin-polarised): 38 s on 16 vCPUs (Intel Xeon).", "Together these used 19 vCPU-hours."]}}